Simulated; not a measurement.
{"property": "adsorption energy", "adsorbate": "NH", "adsorbate_name": "imidogen", "adsorbate_formula": "HN", "surface": "bare Mo(110)", "series": ["Adsorption of NHx on bare Mo(110), changing the number of H", "Adsorption of NH on the close-packed faces of bare metals, changing the metal", "Adsorption of NH on the metals, nitrides and oxides that meet in selective deposition, changing the surface"], "definition": "The energy of the slab with one adsorbate, less those of the relaxed clean slab and the free adsorbate, so that a negative one means binding. It has no zero-point, thermal or spin–orbit term.", "method": "Plane-wave PAW DFT in our DFT code, with a dipole correction and Gaussian smearing of 0.2 eV, extrapolated to none. r²SCAN+rVV10 relaxed the slabs at a cutoff of 570 eV with a Γ-centred 3×3 mesh. rev-vdW-DF2, vdW-DF2 and RPBE each relaxed the lowest structure and its references again, with no search of its own (so a looser form may be lower in it) and with the slab scaled to its own lattice, at 510 eV (570 for vdW-DF2). VASP 6.6.1 repeated the main single points at 600 eV, from two starts of the spins and with a free moment. Its slabs had real-space projectors, and each of their starts began with a rough run in RPBE. The free adsorbate is in a box, at Γ with 0.01 eV of smearing. Our DFT code's cutoffs are the middle of a smooth edge, and its single points have its search for lower electronic states. The slab's runs have no spin, and that with the adsorbate was tested for a magnetic state.", "slab": "The slab was cut from the bulk crystal, with 4 atomic layers. The lowest 2 are held at the bulk's places. Its cell has 64 Mo, and one adsorbate on one side, which is 0.89 per nm².", "search": "The learned potential PET-MAD with D3 and another learned potential proposed poses from 208 starts and 24 further moves. DFT took a few steps in 5 trials, and went on to relax 2. The search was for the whole molecule, and didn't look for its reactions, whose products may lie much lower. Starts were put in contact, so a barrier may lie between the gas and a structure here.", "known_errors": "Against 21 measured energies of atoms, CH₃, CO and NO on late transition metals, most at a higher coverage than ours, r²SCAN+rVV10 failed our check. It missed them by 0.55 eV on average (23% of their mean), always binding too strongly, and changes between like cases by 0.14 eV (38%). The other methods' errors in the energies were 20% in rev-vdW-DF2, 8% in vdW-DF2 and 8% in RPBE. For CO and NO alone r²SCAN+rVV10's error was 51%, and it put CO on another site on 4 of 5 metals where it is measured on top. Against the RPA on its own structures, on Cu, Ru, Mo and TiN, r²SCAN+rVV10 bound molecules more strongly by 0.42 eV on average (44%, in 38 cases), and atoms and radicals by 0.45 eV (12%, in 17). rev-vdW-DF2 did so by 21% and 13%. In 70 random cases, two searches that were at least as thorough as this one differed by over 0.05 eV in five (by up to 1.2 eV, or about 50%), and in a sixth only one of them found a minimum with the molecule whole. So a lower structure is missed in a few per cent or more. In 25 cases, 1.3 to 2 times the area moved the energy by 0.02 eV on average (1%), and 0.19 at most. On ten metallic faces two more held layers moved CO's and O's energies by 0.06 eV on average (2%), and by 0.13 at most.", "adsorption_energy_eV": {"r²SCAN+rVV10": -5.98, "rev-vdW-DF2": -6.04, "vdW-DF2": -5.4, "RPBE": -5.39, "r²SCAN+rVV10 in VASP": -5.98}, "agreement": "The 4 functionals agree on the sign. They span 0.65 eV, or 11% of r²SCAN+rVV10's value.", "in_r²SCAN+rVV10": {"geometry": {"about": "A bond here is a distance within 0.4 Å of the sum of two covalent radii, or 0.3 Å with H.", "binding": "Its N is bonded to 3 Mo of the surface, in a hollow with no atom of the next layer beneath it.", "bonds_to_the_surface": {"adsorbate N to surface Mo": {"ang": [2.08, 2.08, 2.12], "bond_index_ICOBI": [0.6, 0.6, 0.53]}}, "height_of_its_lowest_N_over_the_outermost_Mo_ang": 1.27, "its_most_changed_bonds_free_and_adsorbed_ang": {"N–H": [[1.04, 1.018]]}, "largest_move_in_the_slab_but_for_H_ang": {"Mo": 0.09}, "shortest_distance_to_its_periodic_images_ang": 10.88}, "parts_of_the_energy_eV": {"straining_the_slab": 0.12, "straining_the_adsorbate": 0.01, "joining_the_two_in_those_shapes": -6.11}, "rVV10's_term_within_the_whole_eV": -0.14, "bader_charges_e": {"net_on_the_adsorbate's_atoms": -0.98, "at_its_closest_bonds_before_and_after": {"adsorbate N": [-0.32, -1.39], "surface Mo": [-0.07, 0.28]}}, "dipole_of_the_free_adsorbate_debye": 1.52, "work_function_clean_and_covered_eV": [4.74, 4.5], "d_band_centre_of_the_clean_site_from_the_fermi_level_eV": {"Mo": -0.22}, "moments_muB": {"free_adsorbate": 2.0, "clean_slab": 0.0, "slab_with_the_adsorbate": 0.0, "of_which_on_the_adsorbate_by_hirshfeld": 0.0}, "vibrations": {"about": "Harmonic and unscaled. The slab is fixed. Modes against the surface are rough, and those under 100 cm⁻¹ aren't listed.", "free_per_cm": [3262], "adsorbed_per_cm": [3466, 694, 665, 530, 399, 271], "change_of_zero_point_energy_on_adsorption_eV": 0.17}, "other_relaxed_structures": [{"binding": "Its N is bonded to 4 Mo of the surface.", "closest_bonds": ["adsorbate N to surface Mo, 2.06 Å", "adsorbate N to surface Mo, 2.06 Å"], "energy_from_the_same_zero_eV": -5.97}], "structure": {"about": "In Å, from the slab's nearest atom, with z along the outward normal.", "cell_ang": [[10.891, 0.0, 0.0], [-3.63, 10.268, 0.0], [0.0, 0.0, 24.0]], "adsorbate": ["N 0.47 1.62 1.22", "H 0.52 1.59 2.23"], "nearest_atoms_of_the_slab": ["Mo 0.00 0.00 0.00", "Mo 1.84 2.60 0.00", "Mo -0.95 2.62 -0.01", "Mo 2.80 -0.03 -0.05", "Mo 0.90 1.31 -2.18", "Mo 0.91 5.16 -0.07", "Mo -2.72 0.02 -0.07", "Mo 0.01 3.87 -2.18", "Mo -1.81 1.30 -2.18", "Mo 0.90 -2.52 -0.06"]}}, "as_the_other_functionals_relaxed_it": {"rev-vdW-DF2": {"lattice_longer_by_percent": 0.1, "bond_from_its_N_to_Mo_ang": 2.09}, "vdW-DF2": {"lattice_longer_by_percent": 2.7, "bond_from_its_N_to_Mo_ang": 2.14}, "RPBE": {"lattice_longer_by_percent": 1.0, "bond_from_its_N_to_Mo_ang": 2.1}}, "orbital_levels_from_the_vacuum_eV": {"about": "An empty level within 1.2 eV of the vacuum is left out.", "r²SCAN+rVV10": {"free_adsorbate": {"highest_filled": -8.48, "lowest_empty": -3.37}}}, "runs_below": "They are those on the slab with its adsorbate, and any that ran out of memory. The references' had like inputs, and are left out with their warnings. The first steps were stopped after six on purpose, which our DFT code can call a failure.", "run_times": ["relaxations with a learned potential, and not DFT (66 atoms): 15 s on one shared H100.", "search for poses with the learned potential PET-MAD-S 1.6.0 and D3 (66 atoms): 222 s on 16 vCPUs (Intel Xeon).", "r²SCAN+rVV10 first steps from several poses in our DFT code, 2 runs (66 atoms): 446 to 1,504 s each on 8 vCPUs (AMD EPYC, Intel Xeon).", "r²SCAN+rVV10 forces at displaced structures, for vibrations, in our DFT code (66 atoms): 968 s on 8 vCPUs (AMD EPYC).", "r²SCAN+rVV10 single point in our DFT code (66 atoms): 2,439 s on 16 vCPUs (Intel Xeon).", "r²SCAN+rVV10 single point in our DFT code (66 atoms): 213 s on 8 vCPUs (AMD EPYC).", "rev-vdW-DF2 relaxation in our DFT code (66 atoms): 493 s on 8 vCPUs (Intel Xeon).", "rev-vdW-DF2 single point in our DFT code (66 atoms): 206 s on 8 vCPUs (Intel Xeon).", "vdW-DF2 relaxation in our DFT code (66 atoms): 456 s on 8 vCPUs (Intel Xeon).", "vdW-DF2 single point in our DFT code (66 atoms): 160 s on 8 vCPUs (Intel Xeon).", "RPBE relaxation in our DFT code (66 atoms): 315 s on 8 vCPUs (Intel Xeon).", "RPBE single point in our DFT code (66 atoms): 242 s on 8 vCPUs (Intel Xeon)."]}